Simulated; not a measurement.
{"stack_from_the_bottom_up": "Mo(110) | 3 atomic planes of O-terminated monoclinic MoO2(010) | Mo(110)", "subject": "The electrical resistance and the adhesion of a thin crystalline layer between two conductors, as at the floor of a via in a chip's wiring.", "series": ["Films of O-terminated monoclinic MoO2(010) between two crystals of Mo(110) (what changes is the film's thickness)"], "method": {"structure": "Plane-wave PAW r²SCAN in our DFT code, at 0 K, with a smooth cutoff centred on 540 eV and no spin–orbit coupling. The slab has 138 atoms and 83 Å², with vacuum beyond it and a dipole correction. Its crystals share one plane lattice, at which each bulk was relaxed along the normal. Each lead's outer planes keep that bulk's spacing, and the upper ones move as one block. The rest was relaxed with 10 k-points in the plane and 0.2 eV of Gaussian smearing, without spin.", "search": "The learned potentials PET-MAD-XS and PET-MAD proposed forms, in 900 relaxations and short anneals. Those varied each crystal's translation and twin, and the number of each lead's atoms at its face (by whole formula units), which come from or go to its bulk. The first, independent searches ended 0.00 and 0.41 J/m² over PET-MAD's lowest, and others went on from their forms, so a lower one may well exist. r²SCAN relaxed 7 forms, and the lowest that kept both leads' crystals whole is given. The faces, their terminations and orientation, and the repeat were chosen, and not searched. The interfaces were kept sharp, so mixing and reaction weren't tried.", "resistance": "Landauer transmission at zero bias between two semi-infinite perfect crystals, from plane-wave PAW DFT in our DFT code, in r²SCAN, PBEsol and LAK (the meta-GGA of Lebeda, Aschebrock and Kümmel), all on one structure. The junction's potential comes from a slab of 258 atoms, with about 15 Å or more of each crystal, k-points that span 38 Å or more, a Gaussian smearing of 0.1 eV and no search for lower electronic states. Each crystal's potential comes from a bulk run of its own. The plane waves fade out smoothly around 540 eV in r²SCAN, 510 eV in PBEsol and 570 eV in LAK. The conductance per area, G, is averaged over the electrons' energies at 300 K, with the atoms at rest, and is summed over 56 inequivalent k-points in r²SCAN, on a fixed mesh of 18×6. With G₁ and G₂ the perfect crystals' ballistic conductances, the specific resistance is 1/G − (1/G₁ + 1/G₂)/2, a formula that takes the arriving electrons' directions to be randomised. 1 fΩ m² is 10⁻¹⁵ Ω m².", "adhesion": "The work of adhesion parts two materials. A bare lead is left with a perfect, pure face, for which any atoms come from or go to its bulk, and a film stays on its other side. The stack has the same layers from both ends, so only its upper side was parted. Each half keeps the stack's plane lattice, and was shaken and relaxed by r²SCAN, with no search for reconstructions. The energies are single points with 22 k-points and 0.15 eV of smearing, extrapolated to none, each with a search for lower electronic states, which tries other magnetic orders in r²SCAN only. PBEsol and RPBE use r²SCAN's structures, scaled evenly to their own mean volume of the two leads."}, "checks_and_errors": {"resistance": "This method missed its lab check. On sharp joins of 27 pairs of elemental metals, the main method differed from the resistances measured in cold, mostly sputtered multilayers by a factor of 1.8 on average, with 16 too high, and several off by over threefold. A magnet counted by a quarter of the sum of its two spins' resistances. Without the 4 pairs that mix most in those samples the mean factor was 1.6. Where two pairs' measurements differ by over 75%, it ordered them rightly 83% of the time. Through a layer of h-BN it was many orders of magnitude under the one measurement, whose transferred sheet may not have been in clean contact. We found no usable measurement for a conducting liner, a residue or a compound's join. As a second code, SIESTA with TBtrans repeated 88 of our smaller junctions in PBEsol, on the same structures and by the same formula. Of those, 53 had a liner or residue, and 81 were drawn at random. It gave no result on 2 more. It hadn't finished 2 more. Our DFT code's whole resistance differed from SIESTA's by a median 1.9%, and by at most 17%.", "adhesion": "Works of adhesion missed our lab check, on 12 similar pairs, nearly all with Cu. Clean cells at 0 K differed from the measurements, most of which were made hot, by 99% of their size on average (10 too high).", "our_tests_of_these_stacks": "In 12 stacks, longer leads with refined k-points moved the resistance by under 4%, but by 9% through graphene. In eight, denser k-points moved the work by under 1%. Relaxing 4 Å more of each lead moved the work by up to 3%, and the resistance by up to 4% in six joins and by 5, 9 and 21% through three crystalline films. In 11 such stacks drawn at random, a search of twice the effort from another seed found a form over 0.01 J/m² lower once, by 0.08 J/m². The match matters more: Mo(001) | TiN(001) | Mo(001) had about three times the resistance and twice the adhesion with Mo[100] along TiN[110], atom for atom, as with their cube axes aligned, at 8:9 cells.", "limits": "The film has no vacancies or grain boundaries, and its atoms are at rest, so it lacks a real film's own resistivity, and its resistance needn't rise with its thickness. A real liner is often amorphous, off its formula or oxidised. A small repeat has no widely spaced misfit dislocations, and fixes the crystals' orientation and strain."}, "layers_in_r²SCAN": {"lower Mo": {"crystal": "bcc", "surface_cells": 12, "principal_strains_in_the_plane_percent": [0.8, -2.7], "strain_along_the_normal_percent": 0.8}, "MoO2": {"crystal": "monoclinic, with paired Mo atoms", "axes_of_its_indices_A": [5.6, 4.9, 5.6], "surface_cells": 3, "principal_strains_in_the_plane_percent": [2.8, -0.7], "height_from_its_lowest_atom_to_its_highest_A": 2.04, "mean_and_largest_distance_of_an_atom_from_its_crystal's_site_A": [1.14, 2.23], "least_angle_between_its_closest_rows_of_metal_atoms_and_those_of_the_crystal_below_deg": 12}, "upper Mo": {"crystal": "bcc", "surface_cells": 12, "principal_strains_in_the_plane_percent": [0.8, -2.7], "strain_along_the_normal_percent": 0.8, "least_angle_between_its_closest_rows_of_metal_atoms_and_those_of_the_crystal_below_deg": 12}, "atoms_added_to_the_lower_and_the_upper_lead's_perfect_face": [0, 0]}, "resistance": {"by_method": {"r²SCAN": {"specific_resistance_fOhm_m2": 1.18, "conductance_per_fOhm_m2": 0.491, "perfect_crystal's_ballistic_conductance_per_fOhm_m2": 1.17, "percent_of_channels_reflected": 58.1, "change_in_the_resistance_on_every_other_k_point_percent": 0.4}, "PBEsol": {"specific_resistance_fOhm_m2": 1.11, "conductance_per_fOhm_m2": 0.5169, "perfect_crystal's_ballistic_conductance_per_fOhm_m2": 1.22, "percent_of_channels_reflected": 57.5, "change_in_the_resistance_on_every_other_k_point_percent": -0.3}, "LAK": {"specific_resistance_fOhm_m2": 1.26, "conductance_per_fOhm_m2": 0.4663, "perfect_crystal's_ballistic_conductance_per_fOhm_m2": 1.13, "percent_of_channels_reflected": 58.9, "change_in_the_resistance_on_every_other_k_point_percent": 0.7}}, "range_across_methods_as_percent_of_their_mean": 12.6, "what_it_adds_to_a_via_of_10_by_10_nm_in_r²SCAN_ohm": 11.8}, "adhesion": {"MoO2 | upper Mo": {"work_of_adhesion_J_m2": {"r²SCAN": 3.21, "PBEsol": 3.38, "RPBE": 2.26}, "work_functions_of_the_parted_faces_in_r²SCAN_eV": {"lower half": 5.77, "upper half": 4.6}}}, "bonds_and_charges_in_r²SCAN": {"lower Mo | MoO2": {"spacing_of_the_two_first_layers_A": 1.28, "their_ranges_of_heights_A": [0.29, 0.06], "pairs_of_the_two_materials": {"Mo-O": {"shortest_A": 2.03, "within_2.53_A": {"per_nm2": 21.8, "mean_A": 2.11}}, "Mo-Mo": {"shortest_A": 2.64, "within_3.48_A": {"per_nm2": 29.1, "mean_A": 2.98}}}, "atoms_at_the_interface": {"lower Mo": {"Mo": {"atoms": 12, "mean_bader_charge_e": 0.37}}, "MoO2": {"O": {"atoms": 6, "mean_bader_charge_e": -1.15}}}}, "MoO2 | upper Mo": {"spacing_of_the_two_first_layers_A": 1.28, "their_ranges_of_heights_A": [0.06, 0.29], "pairs_of_the_two_materials": {"O-Mo": {"shortest_A": 2.03, "within_2.53_A": {"per_nm2": 21.8, "mean_A": 2.11}}, "Mo-Mo": {"shortest_A": 2.64, "within_3.48_A": {"per_nm2": 29.1, "mean_A": 2.98}}}, "atoms_at_the_interface": {"MoO2": {"O": {"atoms": 6, "mean_bader_charge_e": -1.15}}, "upper Mo": {"Mo": {"atoms": 12, "mean_bader_charge_e": 0.37}}}}, "the leads' deeper relaxed planes": {"lower Mo": {"Mo": {"atoms": 24, "mean_bader_charge_e": 0.03}}, "upper Mo": {"Mo": {"atoms": 24, "mean_bader_charge_e": 0.03}}}, "net_bader_charge_e_per_nm2": {"lower Mo": 6.0, "MoO2": -11.9, "upper Mo": 6.0}}, "notes": ["The MoO2 is partly rebuilt, with its atoms 1.1 Å from its crystal's sites on average, and up to 2.2 Å."], "structure": {"about": "The relaxed slab. Its first 24 atoms and its next 24 are perfect crystal, which the lower and the upper lead continue.", "cell_A": [[5.497, 0.0, 0.0], [-2.8518, 15.0243, 0.0], [0.0, 0.0, 36.0]], "atoms_A": [["Mo", 0.847, 10.016, 8.747], ["Mo", -1.901, 10.016, 8.747], ["Mo", -0.052, 7.512, 8.747], ["Mo", 2.697, 7.512, 8.747], ["Mo", -0.951, 5.008, 8.747], ["Mo", 1.798, 5.008, 8.747], ["Mo", 3.647, 2.504, 8.747], ["Mo", 0.899, 2.504, 8.747], ["Mo", 2.749, 0.0, 8.747], ["Mo", 0.0, 0.0, 8.747], ["Mo", -1.002, 12.52, 8.747], ["Mo", 1.746, 12.52, 8.747], ["Mo", 1.772, 8.764, 6.5], ["Mo", -0.976, 8.764, 6.5], ["Mo", 0.873, 6.26, 6.5], ["Mo", 3.622, 6.26, 6.5], ["Mo", -0.026, 3.756, 6.5], ["Mo", 2.723, 3.756, 6.5], ["Mo", 4.572, 1.252, 6.5], ["Mo", 1.824, 1.252, 6.5], ["Mo", 0.822, 13.772, 6.5], ["Mo", -1.927, 13.772, 6.5], ["Mo", -0.077, 11.268, 6.5], ["Mo", 2.671, 11.268, 6.5], ["Mo", 3.783, 4.814, 26.823], ["Mo", 1.035, 4.814, 26.823], ["Mo", 2.885, 2.309, 26.823], ["Mo", 0.136, 2.309, 26.823], ["Mo", -0.866, 14.83, 26.823], ["Mo", 1.882, 14.83, 26.823], ["Mo", -1.765, 12.326, 26.823], ["Mo", 0.983, 12.326, 26.823], ["Mo", 2.833, 9.822, 26.823], ["Mo", 0.084, 9.822, 26.823], ["Mo", 1.934, 7.318, 26.823], ["Mo", -0.815, 7.318, 26.823], ["Mo", 2.859, 6.066, 29.07], ["Mo", 0.11, 6.066, 29.07], ["Mo", 1.96, 3.561, 29.07], ["Mo", 4.708, 3.561, 29.07], ["Mo", 1.061, 1.057, 29.07], ["Mo", 3.809, 1.057, 29.07], ["Mo", 2.807, 13.578, 29.07], ["Mo", 0.059, 13.578, 29.07], ["Mo", 1.908, 11.074, 29.07], ["Mo", -0.84, 11.074, 29.07], ["Mo", 1.009, 8.57, 29.07], ["Mo", 3.758, 8.57, 29.07], ["Mo", -2.02, 13.634, 15.611], ["Mo", 0.818, 13.781, 15.458], ["Mo", 2.628, 11.277, 15.321], ["Mo", -0.242, 11.171, 15.505], ["Mo", 1.747, 8.792, 15.406], ["Mo", -1.052, 8.658, 15.607], ["Mo", 0.894, 6.299, 15.452], ["Mo", 3.526, 6.141, 15.584], ["Mo", -0.015, 3.792, 15.449], ["Mo", 2.637, 3.639, 15.6], ["Mo", 4.573, 1.273, 15.454], ["Mo", 1.718, 1.129, 15.587], ["Mo", -0.984, 12.519, 13.237], ["Mo", 1.728, 12.508, 13.214], ["Mo", 3.589, 9.991, 13.211], ["Mo", 0.812, 9.995, 13.206], ["Mo", 2.703, 7.493, 13.25], ["Mo", -0.064, 7.496, 13.234], ["Mo", 1.811, 4.971, 13.24], ["Mo", 4.539, 4.995, 13.245], ["Mo", 0.909, 2.476, 13.244], ["Mo", 3.648, 2.49, 13.259], ["Mo", -2.839, 14.989, 13.243], ["Mo", 2.736, -0.006, 13.257], ["Mo", -0.082, 11.268, 10.983], ["Mo", 2.675, 11.272, 10.985], ["Mo", -0.981, 8.754, 10.977], ["Mo", 1.771, 8.762, 10.984], ["Mo", 3.624, 6.254, 10.985], ["Mo", 0.876, 6.258, 10.999], ["Mo", 2.724, 3.756, 10.99], ["Mo", -0.026, 3.754, 10.999], ["Mo", 1.827, 1.255, 10.993], ["Mo", 4.57, 1.257, 10.996], ["Mo", -1.925, 13.777, 10.989], ["Mo", 0.823, 13.781, 10.987], ["O", -0.387, 12.807, 16.816], ["O", 0.543, 7.895, 16.773], ["O", 4.237, 2.868, 16.772], ["O", 1.424, 10.569, 16.825], ["O", -0.379, 5.395, 16.764], ["O", 3.303, 0.358, 16.769], ["Mo", 1.34, 12.497, 17.936], ["Mo", 2.399, 7.518, 17.734], ["Mo", 0.554, 2.456, 17.768], ["Mo", 3.239, 9.844, 17.634], ["Mo", 1.38, 4.861, 17.801], ["Mo", 2.18, 14.824, 17.835], ["O", 3.155, 11.773, 18.744], ["O", 4.128, 6.96, 18.8], ["O", 2.313, 1.922, 18.806], ["O", -0.531, 9.535, 18.754], ["O", 3.194, 4.45, 18.798], ["O", -1.461, 14.447, 18.797], ["Mo", 1.04, 1.019, 20.118], ["Mo", 3.905, 1.177, 19.985], ["Mo", 2.832, 13.55, 20.163], ["Mo", 0.134, 13.684, 19.963], ["Mo", 1.951, 11.065, 20.249], ["Mo", -0.676, 11.171, 20.065], ["Mo", 1.103, 8.708, 19.958], ["Mo", 3.761, 8.561, 20.111], ["Mo", 0.216, 6.188, 19.982], ["Mo", 2.858, 6.044, 20.116], ["Mo", -0.703, 3.678, 19.97], ["Mo", 1.949, 3.526, 20.12], ["Mo", 0.123, 2.347, 22.33], ["Mo", 2.893, 2.323, 22.325], ["Mo", 1.877, 14.849, 22.32], ["Mo", -0.854, 14.846, 22.336], ["Mo", 0.991, 12.351, 22.359], ["Mo", -1.73, 12.347, 22.363], ["Mo", 0.066, 9.823, 22.333], ["Mo", 2.851, 9.834, 22.356], ["Mo", -0.802, 7.324, 22.312], ["Mo", 1.922, 7.353, 22.327], ["Mo", 3.783, 4.827, 22.311], ["Mo", 1.025, 4.842, 22.326], ["Mo", 4.707, 3.561, 24.58], ["Mo", 1.96, 3.564, 24.571], ["Mo", 3.807, 1.063, 24.584], ["Mo", 1.058, 1.06, 24.571], ["Mo", 0.063, 13.588, 24.592], ["Mo", 2.808, 13.58, 24.586], ["Mo", -0.835, 11.074, 24.587], ["Mo", 1.904, 11.07, 24.585], ["Mo", 3.756, 8.561, 24.583], ["Mo", 1.007, 8.565, 24.581], ["Mo", 2.861, 6.061, 24.574], ["Mo", 0.107, 6.063, 24.576]]}, "run_times": ["r²SCAN relaxation of a bulk crystal, in our DFT code, 2 runs (1 to 12 atoms): 4 to 80 s each on 8 vCPUs (AMD EPYC).", "r²SCAN relaxation of the bulk crystals on their common plane lattice, in our DFT code (12 atoms): 156 s on 8 vCPUs (AMD EPYC).", "search for the stack's forms with the learned potentials PET-MAD-XS and PET-MAD, 4 runs (138 atoms): 505 to 1,276 s each on 16 vCPUs (AMD EPYC, Intel Xeon).", "r²SCAN relaxation of the stack, in our DFT code, 7 runs (137 to 138 atoms): 676 to 930 s each on 16 vCPUs (AMD EPYC).", "r²SCAN single point of a strained bulk crystal, in our DFT code (1 atoms): 58 s on 8 vCPUs (AMD EPYC).", "r²SCAN single point, in our DFT code, 3 runs (60 to 138 atoms): 44 to 72 s each on one H200.", "r²SCAN relaxation of one of the parted halves, in our DFT code (78 atoms): 30 s on one H200.", "PBEsol relaxation of a bulk crystal, in our DFT code (1 atoms): 7 s on 8 vCPUs (AMD EPYC).", "PBEsol single point, in our DFT code, 3 runs (60 to 138 atoms): 22 to 36 s each on one H200.", "RPBE relaxation of a bulk crystal, in our DFT code (1 atoms): 6 s on 8 vCPUs (AMD EPYC).", "RPBE single point, in our DFT code, 3 runs (60 to 138 atoms): 26 to 38 s each on one H200.", "r²SCAN relaxation of one of the parted halves, in our DFT code (60 atoms): 12 s on one H100.", "r²SCAN transmission in our DFT code (258 atoms): 137 s on one H200.", "PBEsol transmission in our DFT code (258 atoms): 123 s on one H200.", "LAK transmission in our DFT code (258 atoms): 136 s on one H200."]}